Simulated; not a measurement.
{"formula": "LaBiCu2O2S2", "space_group": "P4mm", "property": "point defect", "of": {"defect": "F on O's site"}, "method": {"name": "DD-RSH-CAM supercell at one k-point, with the atoms held where r²SCAN left them after a search in PBEsol, and corrected for its size", "program": "VASP 6.6.1, with our DFT code for the band gap and the permittivities, and pydefect 0.10.1 for the correction", "known_error": "Seventeen donors' levels were 0.19 eV from measured ones on average, but the six deeper than 0.1 eV were 0.4 off and the worst 1.7."}, "notes": ["Charges from +1 to −1 were calculated, in a supercell of 64 atoms whose images lie 11.1 Å apart. There, at one mean-value k-point, away from Γ, VASP relaxed ten defect structures with PBEsol, and then, with r²SCAN, the best at each charge that the defect held. A relaxation stops, often at its first step in the second functional, once it is predicted to gain under 4 meV more in the first or 8 meV in the second, and that gain is counted. One that runs out of steps may have up to 50 meV left. The size correction (after Kumagai and Oba) uses a static permittivity of 22 to 44 by axis.", "Only the nearest neighbours are listed, so longer bonds may be left out.", "A shallow level's depth isn't the hybrid's own, since the model takes its mass and permittivity from the study in r²SCAN.", "The remaining notes are on the crystal's structure and ground state.", "r²SCAN binds monovalent Cu in oxides too weakly against divalent Cu and the metal, by about 0.1 eV for each Cu atom in our test against measurement. So it makes Cu₂O unstable against CuO and Cu, though the real one is stable.", "The ground state's two gaps alone don't show whether spin–orbit coupling has inverted the bands.", "r²SCAN puts Cu's and Ag's filled d levels too high, so such a compound's gap is typically 0.6 to 1.1 eV too narrow, and can close.", "With spin–orbit coupling a gap in r²SCAN is usually too narrow, unless the bands are inverted, so it needn't be nearer the real one than the gap without."], "caution": "Some of these results are doubtful; see the notes after them.", "structure": {"cell": {"a": 3.924, "c": 8.579}, "sites": [["La", "1a", 0, 0, 0], ["Bi", "1b", 0.5, 0.5, 0.2965], ["Cu", "2c", 0.5, 0, 0.6567], ["O", "2c", 0.5, 0, 0.1614], ["S", "1a", 0, 0, 0.5071], ["S", "1b", 0.5, 0.5, 0.8286]], "relaxed_in": "r²SCAN", "starting_structure": "a calculated one from the Open Quantum Materials Database"}, "values": {"host_band_gap_eV": 1.76, "stable_charges": [1, 0], "further_charges_may_be_stable": true, "transition_levels": [{"charges": "+1/0", "above_valence_band_eV": 1.76, "below_conduction_band_eV": 0.0, "kind": "shallow donor"}]}, "ground_state": {"method": "r²SCAN", "program": "our DFT code", "energy_above_hull_meV_per_atom": 2, "magnetic_order": "none"}, "notes_on_the_results": {"notes": ["VASP then ran DD-RSH-CAM on two of the defect's structures and on the perfect cell, with the atoms held. Those are the states that were stable in r²SCAN or might become so, and the hybrid hasn't tested any other charge. The valence-band top is the perfect cell's highest level, moved by r²SCAN's step from its k-point to the true top, and the gap of 1.8 eV is DD-RSH-CAM's by our DFT code. These values leave out spin–orbit coupling, which narrows the ground state's gap by 0.22 eV. DD-RSH-CAM's share of exact exchange falls from 100% at short range to 12% at long range, which is the inverse of the crystal's electronic permittivity, and is half way between at 0.4 Å. In our tests DD-RSH-CAM gives Cu₂O its measured gap, but makes those of CuCl, CuBr and CuI 0.5 to 0.8 eV too wide.", "As the Fermi level rises through the gap, the defect's charge goes from +1 to 0. (+1/0) is shallow: no deeper state of its electron was found, and a hydrogen-like model with a calculated band mass of 0.3 free-electron masses binds it by under 0.01 eV. No negative state was found to be stable in the gap.", "Counting from the valence-band top, the study from r²SCAN's energies, in HSE06's gap of 1.4 eV, has (+1/0) shallow, under 0.01 eV from the conduction-band bottom by a hydrogen-like model.", "At a charge of +1, it has 2 La at 2.43 Å, 2 Bi at 2.53 Å and 4 O at 2.73 Å, where O had 2 Bi at 2.28 Å, 2 La at 2.40 Å and 4 O at 2.77 Å.", "In DD-RSH-CAM some of the charge is in a band at a charge of 0, so that state is left out.", "At a charge of −1 the extra electrons spread widely from each of the search's usual starting structures that settled in PBEsol, whose conduction band lies too low. A DX centre isn't ruled out.", "These further numbers aren't settled. A state at a charge of 0 isn't counted, since some of the charge is in a band. If it is counted, then by DD-RSH-CAM's own states, at +1 and 0, (+1/0) lies 0.28 eV inside the conduction band. The energy of so spread an electron depends on the cell. At its one k-point, the perfect crystal's lowest empty level lies 0.61 eV above the conduction-band bottom, and the electron gains up to 0.21 eV by exchange with itself."]}, "run_times": {"this_property": ["Our DFT code, r²SCAN DFPT permittivity and Born charges with their ground state (8 atoms, 294 k-points, further k-points of its own for the field's response): 25 s on 16 vCPUs (AMD EPYC).", "Our DFT code, RPA@r²SCAN dielectric matrix at one q-point with its ground state (8 atoms, 4 k-points, 1,186 empty bands, 150 eV screening cutoff): 28 s on 16 vCPUs (Intel Xeon).", "Our DFT code, DD-RSH-CAM single point (8 atoms, 128 k-points): 57 s on 16 vCPUs (Intel Xeon).", "Our DFT code, r²SCAN single point, 2 runs (8 atoms): 11 s (64 k-points) and 16 s (294 k-points) on 4 vCPUs (Intel Xeon).", "Our DFT code, HSE06 single point (8 atoms, 128 k-points): 41 s on 16 vCPUs (Intel Xeon).", "Our DFT code, r²SCAN single point with band energies (8 atoms, 128 k-points, bands at 4 k-points): 11 s on 4 vCPUs (Intel Xeon).", "Our DFT code, r²SCAN DFPT Γ-point phonons, permittivity and Born charges with their ground state (8 atoms, 294 k-points, further k-points of its own for the field's response): 53 s on 16 vCPUs (AMD EPYC).", "pydefect, finite-size charge corrections, 11 runs: 2 to 4 s each on 4 vCPUs, summing to 27 s.", "Its runs, timed or not, include those on the perfect crystal, and the semilocal search for the defect's structures."]}}